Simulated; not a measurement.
{"fragment": "CHCHCCH", "formula": "C4H3", "face": "Cu(111)", "about": "Part of a network of reactions for the thermal atomic layer deposition of Cu on itself. The slab was cut from the crystal at rev-vdW-DF2's lattice (a = 3.608 Å), and is 6.2 Å thick, with its lowest 50% of atoms held. In rev-vdW-DF2's tests of this slab with Cl, CO and an adatom, a finer k-mesh than the energies' moved an energy of adsorption by up to 0.02 eV (1.4%), a wider cell (where the site was the same) by 0.03 eV (2.2%), and more held layers by 0.04 eV (3.0%), where the percentages are of those energies' mean size.", "method": "Plane-wave PAW DFT. rev-vdW-DF2 made the structures and vibrations, from starts that learned potentials proposed, and r²SCAN+rVV10, optB88-vdW and RPBE are single points on those structures. optB88-vdW is close kin to rev-vdW-DF2, so their agreement shows little, and RPBE has no dispersion, so it binds large fragments too weakly. A star marks what is adsorbed. Each fragment is alone in its cell on a clean face, where a film that grows is crowded and rough. Energies are electronic, with no zero-point energy unless they say so. The slab is Cu64, with its lowest 32 atoms held, in a cell of 0.90 nm² by 22.5 Å, with a dipole correction. Its k-mesh is 2×2 shifted for structures and 4×4 shifted for energies, which are extrapolated from a Gaussian smearing of 0.2 eV. Each energy had a search for lower electronic states. rev-vdW-DF2's also tested for a magnet, and the other methods have spin only where it found one. Free molecules and solids were relaxed in rev-vdW-DF2 too, in cells and meshes of their own, and each method has one cutoff for them and the slab. Atoms count as bonded within 1.22 times the sum of their covalent radii plus 0.1 Å, and hollows of different stacking aren't told apart. Wavenumbers are with the slab held still, so by the reduced mass the stretch of a bond to one of its atoms is too low, by up to about half where that atom is much the lighter.", "search": "The learned potential PET-MAD relaxed 112 starts, which were made by docking it at random sites. It then tried 64 changes to the lowest. Another learned potential relaxed 144 more starts. DFT relaxed 2 of the proposed structures.", "known_errors": ["Against 9 binding energies of H, O and small molecules on Ru, Rh and Ir, derived from measurements, the mean absolute error was 0.33 eV (29% of the mean size) in rev-vdW-DF2, 0.49 (43%) in r²SCAN+rVV10, 0.33 (29%) in optB88-vdW and 0.29 (25%) in RPBE. In rev-vdW-DF2, all of them were too strong. RPBE's error is mostly that of NH₃ and two alkanes, which it binds too weakly or not at all. In rev-vdW-DF2, 7 differences between them of over 0.2 eV (0.61 on average) were 25% off, and 100% had the right sign. So rev-vdW-DF2 missed our pass mark (0.2 eV and 25%, with differences under 50% off and 85% right in sign). Trends between faces are barely tested. No measured case had a halogen, a precursor or a large ligand, or was on Mo or a compound.", "A random 75 early fragments were searched again, about three times as hard and from another seed. In rev-vdW-DF2 that found a state over 0.1 eV lower (3% of a mean formation energy) in 6 of them, by at most 0.8 eV. The larger ones among them had had about 50 to 65 starts on PET-MAD, where later ones have 112."], "first_starts_that_became_something_else_on_PET-MAD": {"cyclo[CCHCHCH]*": 5, "CHCHCHC*": 2}, "formation_energy_eV": {"reaction": "4 CH4(g) → CHCHCCH* + 6.5 H2(g)", "rev-vdW-DF2": 6.24, "r²SCAN+rVV10": 6.42, "optB88-vdW": 6.31, "RPBE": 7.64, "range": "1.40 eV, 21% of their mean size (0.18 eV without RPBE)", "signs": "agree"}, "in_rev-vdW-DF2": {"bonded": "C to 3 Cu (×3); C to 1 Cu", "bonds_to_the_slab_Å": {"C1–Cu(s)": [2.07, 2.11, 2.17], "C3–Cu(s)": [2.0, 2.12, 2.23], "C4–Cu(s)": [2.22], "C6–Cu(s)": [2.0, 2.23, 2.29]}, "own_bonds_Å": {"C1–H2": 1.1, "C1–C3": 1.35, "C3–C4": 1.43, "C4–H5": 1.1, "C4–C6": 1.4, "C6–H7": 1.1}, "bader_charge_e": -0.92, "bader_charges_e": {"C1": -0.32, "H2": 0.08, "C3": -0.37, "C4": -0.04, "H5": 0.05, "C6": -0.35, "H7": 0.03}, "work_function_eV": {"clean": 5.02, "with_it": 4.37}, "d_band_centre_of_the_bonded_atoms_when_clean_eV": -2.44, "largest_move_of_a_slab_atom_Å": 0.15, "wavenumbers_cm-1": "147 179 215 225 304 332 391 450 582 719 730 881 891 977 1102 1224 1326 1498 2948 2981 2982", "poses_and_their_eV_above_it_on_the_structures_mesh": [["C to 3 Cu (×3); C to 1 Cu", 0.0], ["C to 3 Cu (×3); C to 1 Cu", 0.02]], "structure_Å": "C1 0.00 0.00 1.54; H2 -0.42 -0.37 2.49; C3 1.27 0.47 1.43; C4 2.45 0.86 2.15; H5 2.32 1.46 3.06; C6 3.72 0.55 1.64; H7 4.53 0.86 2.32; Cu(s) 1.20 -0.87 -0.05; Cu(s) -0.17 1.55 0.11; Cu(s) -1.33 -0.70 0.12; Cu(s) 2.43 1.56 0.04; Cu(s) 3.80 -0.76 0.13; Cu(s) 4.98 1.47 0.05"}, "run_times": ["a search for a fragment's poses with the learned potential PET-MAD (71 atoms): 504 s on 16 vCPUs (AMD EPYC).", "relaxations with a learned potential, and not DFT (71 atoms): 31 s on one shared H100.", "rev-vdW-DF2 relaxation of a slab, 3 runs (64 to 71 atoms): 33 to 190 s each on 16 vCPUs (AMD EPYC).", "rev-vdW-DF2 single point on a slab, with a search for lower electronic states, 3 runs (64 to 71 atoms): 61 to 405 s each on 16 vCPUs (AMD EPYC, Intel Xeon).", "r²SCAN+rVV10 single point on a slab, with a search for lower electronic states, 2 runs (64 to 71 atoms): 156 to 179 s each on 16 vCPUs (AMD EPYC).", "optB88-vdW single point on a slab, with a search for lower electronic states, 2 runs (64 to 71 atoms): 51 to 121 s each on 16 vCPUs (AMD EPYC, Intel Xeon).", "RPBE single point on a slab, with a search for lower electronic states, 2 runs (64 to 71 atoms): 42 to 84 s each on 16 vCPUs (AMD EPYC).", "rev-vdW-DF2 force constants of an adsorbate by finite differences in the DFT code, 2 runs (71 atoms): 228 to 459 s each on 16 vCPUs (AMD EPYC, Intel Xeon)."]}